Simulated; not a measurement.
{"formula": "Mn2Pd2Au", "space_group": "C2/m", "property": "magnetocrystalline anisotropy and orbital moments", "method": {"name": "r²SCAN with spin–orbit coupling, in the projected form, by second variation, summed by tetrahedra", "program": "dft", "known_error": "On 20 ferromagnetic metals in our tests, given their measured structures and orders, it had the measured easy direction for 16 and the anisotropy constant within a factor of two for 10, but another order can reverse its sign. r²SCAN has no unique form for spins that can tilt. On 60 random magnets with small cells, in the DFT code but with smearing, older PAW data and coarser k-meshes, the spin–orbit part in its multicollinear form, which we trust less, differed from the projected form's by a median of 21%, and had the other sign for 6. In the projected form, second variation came within 10% of self-consistent runs for 56 of the 58 of those that had both."}, "notes": ["The anisotropy is for 0 K, and includes the dipolar energy. We haven't tested the orbital moments against measurements.", "The remaining notes are on the crystal's structure and ground state.", "r²SCAN can give a metal moments that are too large, or that the real one lacks, and can choose the wrong order.", "r²SCAN's large moments on Mn made several metals' volumes over 5% too large in our tests."], "caution": "Some of these results are doubtful; see the notes after them.", "values": {"anisotropy_constant_MJ_per_m3": 0.33, "anisotropy_energy_meV_per_magnetic_atom": 0.08, "easy_axis": "b", "hard_axis": "[0.41 0 1]", "direction_is_clear_of_the_k_point_error": true, "orbital_moments_μB": {"spins along b": {"Mn": 0.008, "Pd": 0.003, "Au": 0.003}, "spins along [1 0 0.23]": {"Mn": 0.013, "Pd": 0.009, "Au": 0.008}}}, "structure": {"cell": {"a": 8.713, "b": 3.91, "c": 6.124, "beta": 132.63}, "sites": [["Mn", "4i", 0.4095, 0, 0.2108], ["Pd", "4i", 0.2005, 0, 0.612], ["Au", "2a", 0, 0, 0]], "relaxed_in": "r²SCAN", "starting_structure": "a calculated one from the Alexandria database"}, "ground_state": {"method": "r²SCAN", "program": "dft", "energy_above_hull_meV_per_atom": 50, "magnetic_order": "antiferromagnetic"}, "notes_on_the_results": {"notes": ["In the calculated order, spins are opposed in all of the Mn–Mn pairs at 2.73 Å and in all at 2.91 Å. The real crystal's pattern can be another.", "Spin–orbit coupling is added to the collinear state by second variation. In r²SCAN the spin moments within atomic spheres are Mn ±4.13, Pd ±0.05 μB.", "The easiest direction is b. Spins along [1 0 0.23] cost 0.080 meV per magnetic atom more, and along [0.41 0 1], the hardest, 0.688. The barrier between the first two is K = 0.335 MJ/m³, to within about 0.019 from the k-points and how they are summed.", "In meV per magnetic atom, the energy along [1 0 0.23] less that along b is made of +0.065 from spin–orbit coupling in second variation with smearing, +0.005 from removing the smearing and +0.010 from the dipolar fields between the atoms (without a sample's shape). Half the change in each element's spin–orbit energy is Mn −0.059, Pd −0.092, Au +0.183. That splits what two elements cause together equally between them, and would add up to the first part if second order were exact. Here the shares add up to +0.031, which is far from it, so they are at best a rough guide to which element causes the anisotropy.", "Orbital moments are means over a site's atoms, projected on orthogonalised (Löwdin) atomic orbitals, in second variation, and positive where parallel to the atom's spin.", "The elements' parts nearly cancel, so second variation may be far off a self-consistent result.", "The dipolar part is summed over the spin density of the run without spin–orbit coupling. It leaves out each atom's field on itself, taking an atom to be all the points that lie nearest to it.", "In its projected form, r²SCAN sees the spin density only along the direction that is being tested, so a tilt of the spins away from that direction has no exchange field.", "The finest k-mesh has 7,776 points. The directions' energies are summed on it by tetrahedra, which have no smearing but converge more slowly with the k-mesh. The density, the spin and orbital moments and the elements' shares have a Gaussian smearing of 0.1 eV. The PAW data and the cutoff, of 528 eV, are the defaults of the DFT code."]}, "run_times": {"this_property": ["r²SCAN single point (10 atoms, 288 k-points, spin-polarised): 18 s on 8 vCPUs (Intel Xeon).", "NumPy and SciPy, dipolar sum over the spin density: 2 s on 8 vCPUs (Intel Xeon).", "r²SCAN single point with force-theorem magnetic anisotropy, continued from the converged state, 2 runs (10 atoms, 288 k-points, spin-polarised): 5.5 min (2,304-point k-mesh for the non-self-consistent bands) and 14 min (7,776-point k-mesh for the non-self-consistent bands) on 8 vCPUs (Intel Xeon).", "Together these used 2.7 vCPU-hours."]}}